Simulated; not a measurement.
{"compound": "W(iPr-guan)(C3H7N)Cl3", "formula": "C12H27Cl3N4W", "g_per_mol": 517.6, "ligands_with_charges_guessed_from_their_bond_lengths": {"iPr-guan": "CC(C)N=C(N(C)C)[N-]C(C)C, bound by 2 N", "C3H7N": "CC(C)[N-2], bound by 1 N", "Cl": "[Cl-], bound by 1 Cl"}, "crystal": "The start is a measured structure (at 173 K, Wilder et al., 2006, doi:10.1021/ic051497m; COD 4340268). Some of its sites were disordered, and only one of each was kept. As it's used here, it's in P-1 and is made of molecules, with 2 C12H27Cl3N4W in a primitive cell.", "method": "Plane-wave PAW DFT in VASP 6.6.1, at 520 eV, without spin–orbit coupling. rev-vdW-DF2 relaxed the crystal, with its cell and in its starting symmetry unless a mode at Γ proved clearly unstable, and the free molecule. r²SCAN-D4, r²SCAN+rVV10 and, in all but the dearest crystals, PBE0-D4 are single points on those structures. The compound is taken to stay this crystal and to evaporate whole: melting, other crystal forms, the loss of a ligand and decomposition weren't calculated, so a value doesn't show that it can be sublimed. Each molecule is in a cube that keeps it over 9 Å from its images, with a dipole correction. The crystal's k-mesh is 2×2×1 for its energies, in a primitive cell of 8.3×8.9×14.7 Å. PBE0's exact exchange is cut off at 7 Å in both phases. No larger or smaller molecule was tried in the vapour. Its vibrations weren't calculated, so it has no vapour pressure, and the crystal's stability is untested.", "known_errors": ["In a check against measurements, rev-vdW-DF2 met our marks for enthalpies and temperatures, but missed our mark for changes between like compounds. They're mostly halides, carbonyls, cyclopentadienyls and β-diketonates, with no amide or alkoxide. Some vibrations, single points and gases' shapes were redone after its first scores.", "On 69 measured crystals the enthalpy's mean error was 13% in rev-vdW-DF2, 13% in r²SCAN-D4, 19% in r²SCAN+rVV10 and 11% in PBE0-D4, with biases of +8%, +3%, +17% and +3%. Part of that is the measurements', as two of one compound differ by 13% on average, in the 39 that have several. In rev-vdW-DF2 the change between 92 like pairs was off by 14 kJ/mol (81% of its mean size), with the right sign in 40 of the 53 changes of 10 kJ/mol or more.", "On 29, the kelvins at which a measured pressure is reached were off by 8%, 12%, 8% and 12%, in that order of methods, and the pressures by a mean 1.0, 1.6, 1.0 and 1.7 powers of ten. For the 16 metal-organics, hypothetical packings included, log10 of the calculated pressure over the measured one averaged +1.2, +1.9, +0.1 and +2.4, and 9 M(acac)3's entropies of sublimation were 12 to 20% too high, which r²SCAN+rVV10's high enthalpies offset.", "Hypothetical packings were off by 24% in 25 enthalpies and 15% in 6 temperatures, in rev-vdW-DF2. The worst temperature, ZrBr4's, was off by -44%.", "A second DFT program, our DFT code, repeated 44 early crystals' static energies on the same structures. It differed by a mean 1.5% in r²SCAN+rVV10, but was always lower in rev-vdW-DF2: by 4 to 7% for compounds with carbon, and by up to 18% for halides.", "In small crystals, 680 eV (six tested) or finer grids (five) moved the static energies by 0.6% at most. Another 3 Å on the least vacuum and the mesh's least repeat (eleven) moved them by up to 0.3%, or 2% in SbI3. A larger cell for the vibrations moved six crystals' entropies by up to 1.6%, and their lowest optical modes by up to 7%, but in 39 whose first cell had forces of over 0.04 eV/Å it moved the entropy by up to 6%, and in 17 of those a low mode by 10 to 58%. ", "For a random 30 early molecules of over 35 atoms, a longer search of the gas's shapes, from another seed, gained at most 0.6 kJ/mol (0.3% of the static energy). "], "spin": {"net_unpaired_electrons": "0", "about": "The lowest that was found in r²SCAN, for the molecule in its starting shape. It's held in both phases, with the crystal's molecules parallel.", "others_in_kJ_per_mol_above_it": {"2": 216}}, "sublimation": [{"change": "W(iPr-guan)(C3H7N)Cl3, crystal → W(iPr-guan)(C3H7N)Cl3, gas", "static_energy_kJ_per_mol": {"rev-vdW-DF2": 140.0, "r²SCAN-D4": 127.1, "r²SCAN+rVV10": 144.6, "PBE0-D4": 123.6, "range": "21.0 kJ/mol, 16% of their mean size"}, "enthalpy_at_298_K_kJ_per_mol_guessed_as_2RT_less": {"rev-vdW-DF2": 135.0, "r²SCAN-D4": 122.1, "r²SCAN+rVV10": 139.7, "PBE0-D4": 118.6, "range": "21.1 kJ/mol, 16% of their mean size"}}], "parts_of_the_first_static_energy_kJ_per_mol": {"parting_the_rigid_molecules_in_rev-vdW-DF2": 149.0, "their_relaxing_in_the_gas_in_rev-vdW-DF2": -9.0, "the_D4_term_of_r²SCAN-D4": 72.8, "the_D4_term_of_PBE0-D4": 117.4}, "in_rev-vdW-DF2": {"mean_bonds_Å": {"measured": {"W–Cl": 2.38, "W–N": 1.97}, "relaxed_crystal": {"W–Cl": 2.386, "W–N": 2.004}, "gas": {"W–Cl": 2.365, "W–N": 2.019}}, "crystal": {"density_g_per_cm3": 1.822, "short_contacts_between_molecules_Å": {"Cl···H": 2.68, "C···H": 2.76, "H···H": 2.24}, "space_group": "P-1", "hall_symbol": "-P 1", "cell_Å_and_degrees": [8.315, 8.875, 14.704, 95.121, 98.667, 116.651], "fractional_sites": "W 0.6972 0.7114 0.7619; Cl 0.5522 0.7907 0.8709; Cl 0.8077 0.6548 0.6283; Cl 0.8329 0.0037 0.7426; N 0.8720 0.7099 0.8438; N 0.1940 0.3416 0.6404; N 0.4304 0.6366 0.6594; N 0.5000 0.4678 0.7391; C 0.0299 0.3635 0.6176; C 0.1722 0.1750 0.6000; C 0.1930 0.8983 0.9073; C 0.9903 0.7056 0.0056; C 0.4814 0.7672 0.5194; C 0.3089 0.8364 0.6295; C 0.6164 0.2701 0.7857; C 0.4573 0.3735 0.8908; C 0.0284 0.7245 0.9073; C 0.3502 0.6982 0.5857; C 0.4673 0.3246 0.7904; C 0.3643 0.4781 0.6745; H 0.0519 0.4854 0.6560; H 0.9886 0.3578 0.5418; H 0.9164 0.2582 0.6392; H 0.1235 0.1534 0.5234; H 0.0719 0.0715 0.6292; H 0.3049 0.1741 0.6127; H 0.2191 0.9100 0.8364; H 0.3171 0.9112 0.9536; H 0.1650 0.0025 0.9332; H 0.1148 0.7229 0.0535; H 0.9552 0.8046 0.0322; H 0.8763 0.5787 0.0060; H 0.6143 0.8744 0.5574; H 0.4194 0.8134 0.4641; H 0.5060 0.6655 0.4865; H 0.2084 0.7864 0.6742; H 0.2520 0.8862 0.5742; H 0.4369 0.9427 0.6724; H 0.6238 0.2379 0.7129; H 0.5883 0.1571 0.8191; H 0.7525 0.3746 0.8220; H 0.5867 0.4847 0.9285; H 0.4320 0.2654 0.9280; H 0.3451 0.4070 0.8924; H 0.0581 0.6206 0.8804; H 0.2220 0.5904 0.5438; H 0.3322 0.2167 0.7560"}, "gas": {"W(iPr-guan)(C3H7N)Cl3": {"search": "The learned potential OrbMol-v2 relaxed 40 shaken starts, with any groups turned, and no other isomer tried. DFT relaxed the shape that it has in the crystal's start, and the potential's lowest. They ended within 0.3 kJ/mol.", "ligand_atoms_at_bonding_distance": "W has 3 Cl and 3 N", "dipole_D": 6.82, "structure_Å": "W 0.278 -0.296 0.387; Cl -1.554 -1.801 0.222; Cl 1.743 1.542 0.684; Cl 0.057 -0.401 2.722; N 1.492 -1.487 -0.004; N -1.808 2.044 -2.112; N -1.372 1.270 0.146; N -0.151 0.406 -1.463; C -3.241 2.277 -2.062; C -1.054 2.896 -3.020; C 3.784 -2.153 0.357; C 1.900 -3.865 0.141; C -1.296 2.993 1.890; C -3.270 1.424 1.672; C 1.665 0.231 -3.103; C -0.193 -1.498 -3.043; C 2.446 -2.503 -0.308; C -2.183 2.201 0.923; C 0.183 -0.030 -2.823; C -1.161 1.303 -1.146; H -3.712 1.557 -1.382; H -3.496 3.304 -1.739; H -3.661 2.126 -3.072; H -1.240 3.961 -2.783; H -1.347 2.722 -4.070; H 0.021 2.711 -2.909; H 4.138 -1.165 0.031; H 4.541 -2.908 0.096; H 3.665 -2.134 1.451; H 2.610 -4.660 -0.130; H 1.757 -3.871 1.232; H 0.930 -4.074 -0.332; H -0.786 2.318 2.592; H -1.918 3.696 2.465; H -0.528 3.560 1.345; H -3.919 0.871 0.976; H -3.893 2.113 2.264; H -2.808 0.693 2.352; H 1.920 1.293 -2.969; H 1.916 -0.064 -4.134; H 2.293 -0.349 -2.410; H 0.384 -2.157 -2.379; H 0.016 -1.779 -4.087; H -1.259 -1.668 -2.837; H 2.588 -2.520 -1.409; H -2.660 2.925 0.241; H -0.426 0.570 -3.519"}}}, "run_times": ["r²SCAN single point on a molecule, to choose its spin, in VASP, 2 runs (47 atoms): 107 to 148 s each on 16 vCPUs (AMD EPYC).", "rev-vdW-DF2 relaxation of a crystal and its cell in VASP (94 atoms): 1,853 s on 16 vCPUs (AMD EPYC).", "single points on a crystal, up to r²SCAN+rVV10, in VASP (94 atoms): 373 s on 16 vCPUs (AMD EPYC).", "single points on a crystal, up to PBE0, in VASP (94 atoms): 1,256 s on 16 vCPUs (AMD EPYC).", "rev-vdW-DF2 single point on a molecule in its crystal's shape, in VASP (47 atoms): 233 s on 16 vCPUs (AMD EPYC).", "a search of a molecule's shapes, with the learned potential OrbMol-v2 (47 atoms): 247 s on 8 vCPUs (AMD EPYC).", "rev-vdW-DF2 relaxation of a molecule in VASP, 2 runs (47 atoms): 1,555 to 2,094 s each on 16 vCPUs (AMD EPYC).", "single points on a molecule, up to r²SCAN+rVV10, in VASP (47 atoms): 673 s on 16 vCPUs (AMD EPYC).", "single points on a molecule, up to PBE0, in VASP (47 atoms): 1,436 s on 16 vCPUs (Intel Xeon)."]}